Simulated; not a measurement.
{"formula": "Ca8SbAs5", "space_group": "I-4", "property": "band gap", "method": {"name": "HSE06, without phonons or spin–orbit coupling", "program": "dft", "known_error": "In our tests HSE06 closed several narrow gaps, of up to 0.3 eV, and an optical one of 0.75 eV. A zero can also be false where the real crystal has a lower symmetry."}, "values": {"band_gap_eV": 0.0, "band_gap_with_spin_orbit_eV": null}, "structure": {"cell": {"a": 9.012, "c": 8.908}, "sites": [["Ca", "8g", 0.0696, 0.1851, 0.3104], ["Ca", "8g", 0.0748, 0.332, 0.9446], ["Sb", "2a", 0, 0, 0], ["As", "2c", 0, 0.5, 0.25], ["As", "8g", 0.129, 0.2516, 0.628]], "relaxed_in": "r²SCAN+rVV10", "starting_structure": "a calculated one from the Alexandria database"}, "ground_state": {"method": "r²SCAN+rVV10", "program": "dft", "energy_above_hull_meV_per_atom": 50, "band_gap_eV": 0.0, "band_gap_with_spin_orbit_eV": 0.0, "magnetic_order": "none"}, "notes_on_the_results": {"notes": ["HSE06 with spin–orbit coupling wasn't run, since so plain a metal would have no gap with it either.", "The remaining notes are on the crystal's structure and ground state.", "The ground state's Fermi level lies about 0.7 eV below a gap of about 1.7 eV, with 2 holes between them for every 14 atoms."]}, "run_times": {"this_property": ["HSE06 single point with band energies (14 atoms, 45 k-points, bands at 8 k-points): 33 s on 16 vCPUs (AMD EPYC)."]}}